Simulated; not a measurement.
{"material": "amorphous Ga₀.₇Hf₀.₃O₁.₆₅ on GaN", "family": "amorphous insulators on GaN and silicon carbide", "design": {"channel": "GaN", "host": "Ga", "guest": "Hf", "share": 0.3, "nitrogen": 0}, "what": "one cell of amorphous Ga₀.₇Hf₀.₃O₁.₆₅", "formula": "Ga30Hf13O71", "method": "Quenched from the melt with the learned potential PET-MAD, which also gave the vibrations, and relaxed with its cell in r²SCAN (our DFT code). The gap with vibrations is from one snapshot, so its difference from the gap at rest is noisy. A gap is at Γ. It passes over one filled level for every 20 anions, and up to as many empty ones that are spread over fewer than ten atoms. The optical permittivity is from r²SCAN in VASP.", "check_against_measurements": {"summary": "Barriers for holes were compared with 18 photoemission values from three groups, mostly of simple oxides on GaN. A change of insulator within one group's values was 0.63 eV off, against 1.03 eV for predicting no change, but among the metal oxides alone it was hardly better than predicting no change. Barriers for electrons failed the same check (1.6 eV off, no better than no change), and oxynitrides, the interface's own dipole and the other properties are unchecked.", "properties": {"barrier for holes": {"bar": "missed, with an error in a change of 0.63 eV, where 0.5 was allowed and predicting no change gives 1.03", "least_change_taken_as_resolved": "0.65 eV"}}, "failed": {"barrier for electrons": "an error in a change of 1.63 eV, against a bar of 0.50 and 1.60 for predicting no change"}}, "known_limit": "Against 12 measured cases on GaN and SiC, ten of this method's conduction edges were within about 0.8 eV, as often high as low. MgO's was about 3 eV too low, and that of an oxide of Al and Ti 1.5 eV too high. So a change in the barrier for electrons between insulators was no better than predicting none.", "caveats": ["By our own rule, a cell is partly crystallised if its cations' strongest Bragg peak is over half a perfect crystal's. Glassy ones have 0.15 to 0.4 of it, and some lie between.", "The hybrid's gaps of these glasses can miss those of real films by about 2 eV either way. Silica's is 9.9 eV against a measured 8.9 (Afanas'ev and Stesmans, 2000), and MgO's barriers on GaN are 2.3 eV for holes and 0.1 for electrons, against a measured 1.2 and 2.8 (Supardan and colleagues, 2019)."], "quench_ps": 15.3, "partly_crystallised": false, "density_g_cm3": 6.349, "optical_permittivity_zz": 3.546, "gap_ev": {"r2scan": 3.404, "hse06": 4.53, "dielectric_dependent_pbe0": 5.588, "dielectric_dependent_pbe0_with_vibrations": 5.27}, "cations": {"Ga": {"anions_around": 4.333, "median_bond_angstrom": 1.874}, "Hf": {"anions_around": 6.0, "median_bond_angstrom": 2.09}}, "largest_force_left_ev_angstrom": 0.021, "structure_from_learned_potential": {"lattice_angstrom": [[11.32, 0.0, 0.0], [0.0, 11.32, 0.0], [0.0, 0.0, 11.32]], "sites_fractional": [["O", 0.353, 0.8163, 0.2243], ["Ga", 0.3392, 0.928, 0.8797], ["O", 0.4486, 0.2683, 0.4152], ["O", 0.5523, 0.316, 0.8441], ["Ga", 0.3448, 0.6645, 0.8357], ["O", 0.8479, 0.3338, 0.4026], ["Hf", 0.8494, 0.5136, 0.3813], ["Hf", 0.7052, 0.2635, 0.9379], ["Ga", 0.1474, 0.25, 0.9027], ["O", 0.0277, 0.343, 0.9667], ["O", 0.9214, 0.2399, 0.6138], ["Ga", 0.7345, 0.7749, 0.2118], ["O", 0.6353, 0.0876, 0.495], ["Hf", 0.0886, 0.8669, 0.7251], ["O", 0.5073, 0.9104, 0.033], ["Hf", 0.9797, 0.1959, 0.35], ["Ga", 0.1145, 0.6238, 0.8826], ["Ga", 0.3402, 0.5209, 0.0923], ["O", 0.219, 0.1572, 0.5906], ["Hf", 0.6709, 0.7194, 0.496], ["O", 0.954, 0.9892, 0.6596], ["O", 0.0653, 0.1944, 0.7735], ["O", 0.2313, 0.9789, 0.7591], ["O", 0.3481, 0.675, 0.0424], ["O", 0.0281, 0.5696, 0.4386], ["Hf", 0.8956, 0.1314, 0.757], ["O", 0.0178, 0.7338, 0.613], ["O", 0.5498, 0.6919, 0.6255], ["Hf", 0.6071, 0.7648, 0.7979], ["O", 0.2819, 0.2715, 0.2787], ["O", 0.9312, 0.5118, 0.2189], ["Ga", 0.3889, 0.8488, 0.3791], ["O", 0.5091, 0.608, 0.8459], ["O", 0.6415, 0.3404, 0.5588], ["O", 0.2861, 0.496, 0.4376], ["O", 0.8756, 0.7943, 0.1272], ["O", 0.191, 0.7497, 0.8176], ["Ga", 0.1355, 0.4562, 0.4838], ["Hf", 0.1064, 0.7449, 0.445], ["O", 0.546, 0.5903, 0.4216], ["O", 0.4609, 0.1495, 0.654], ["Ga", 0.3877, 0.1393, 0.3154], ["Ga", 0.4627, 0.7778, 0.1073], ["O", 0.4273, 0.4222, 0.0025], ["Ga", 0.8945, 0.9462, 0.5059], ["Ga", 0.2039, 0.7847, 0.1324], ["Hf", 0.4175, 0.2479, 0.9477], ["O", 0.7802, 0.6905, 0.7728], ["O", 0.5622, 0.1746, 0.0293], ["O", 0.0891, 0.6743, 0.0377], ["O", 0.7646, 0.8579, 0.5329], ["Ga", 0.5766, 0.56, 0.2663], ["O", 0.4332, 0.4896, 0.2302], ["O", 0.9692, 0.8296, 0.8541], ["Ga", 0.183, 0.3176, 0.1612], ["Ga", 0.2801, 0.4416, 0.7292], ["O", 0.0347, 0.2742, 0.197], ["O", 0.8045, 0.5881, 0.5449], ["O", 0.2884, 0.2818, 0.8016], ["Ga", 0.0878, 0.2582, 0.6157], ["Ga", 0.2016, 0.0253, 0.0945], ["O", 0.3051, 0.7338, 0.4622], ["Ga", 0.9232, 0.4382, 0.8838], ["Ga", 0.797, 0.4599, 0.1145], ["O", 0.8688, 0.5532, 0.9936], ["O", 0.924, 0.0752, 0.2021], ["O", 0.1531, 0.8901, 0.5468], ["O", 0.6928, 0.7802, 0.9546], ["O", 0.8583, 0.0903, 0.436], ["O", 0.746, 0.9243, 0.2691], ["Hf", 0.7627, 0.2266, 0.5273], ["O", 0.4262, 0.8057, 0.8288], ["Ga", 0.3679, 0.3917, 0.345], ["Ga", 0.0657, 0.5833, 0.1729], ["O", 0.5503, 0.8448, 0.4098], ["O", 0.0977, 0.0793, 0.3799], ["O", 0.9749, 0.8564, 0.3862], ["O", 0.3839, 0.0858, 0.8797], ["O", 0.7627, 0.675, 0.3407], ["Ga", 0.5034, 0.0451, 0.1127], ["O", 0.8368, 0.1225, 0.9301], ["Ga", 0.6357, 0.9843, 0.3699], ["Ga", 0.3111, 0.1248, 0.7247], ["O", 0.1955, 0.48, 0.1582], ["Ga", 0.2015, 0.0319, 0.4878], ["O", 0.2566, 0.274, 0.026], ["Ga", 0.896, 0.6417, 0.6712], ["O", 0.5921, 0.6962, 0.1711], ["O", 0.2534, 0.8949, 0.0115], ["O", 0.3054, 0.6073, 0.6829], ["O", 0.1003, 0.1125, 0.0006], ["Ga", 0.5505, 0.472, 0.9068], ["O", 0.8231, 0.3302, 0.8219], ["O", 0.989, 0.5597, 0.7929], ["Ga", 0.4911, 0.2929, 0.5736], ["O", 0.0843, 0.3082, 0.4489], ["O", 0.7286, 0.1439, 0.6974], ["O", 0.7101, 0.4713, 0.2532], ["O", 0.1414, 0.4137, 0.6444], ["Hf", 0.409, 0.6016, 0.5441], ["O", 0.1339, 0.6999, 0.2665], ["O", 0.6082, 0.9221, 0.7324], ["Ga", 0.9482, 0.9137, 0.2279], ["O", 0.6728, 0.4336, 0.0003], ["O", 0.1089, 0.9179, 0.1786], ["Ga", 0.5962, 0.0536, 0.6518], ["O", 0.2458, 0.522, 0.8794], ["O", 0.5365, 0.072, 0.2693], ["O", 0.3434, 0.0075, 0.4101], ["Hf", 0.9453, 0.18, 0.0654], ["O", 0.3425, 0.0869, 0.1529], ["O", 0.8122, 0.2969, 0.0848], ["Hf", 0.8564, 0.733, 0.9459], ["O", 0.4125, 0.4248, 0.6266]]}, "structure_after_r2scan": {"lattice_angstrom": [[11.264, -0.06, -0.135], [-0.06, 11.277, 0.032], [-0.135, 0.032, 11.426]], "sites_fractional": [["O", 0.349, 0.8081, 0.2219], ["Ga", 0.3403, 0.9274, 0.8851], ["O", 0.4473, 0.269, 0.4177], ["O", 0.5516, 0.3154, 0.844], ["Ga", 0.3465, 0.6653, 0.8382], ["O", 0.8472, 0.3327, 0.4014], ["Hf", 0.849, 0.5128, 0.3821], ["Hf", 0.7057, 0.263, 0.9379], ["Ga", 0.148, 0.2523, 0.9027], ["O", 0.0287, 0.3424, 0.9673], ["O", 0.9196, 0.2427, 0.6162], ["Ga", 0.7337, 0.7739, 0.2111], ["O", 0.6339, 0.0859, 0.4935], ["Hf", 0.0885, 0.8665, 0.7262], ["O", 0.5058, 0.9124, 0.0381], ["Hf", 0.9788, 0.196, 0.3478], ["Ga", 0.1163, 0.6237, 0.8869], ["Ga", 0.341, 0.5194, 0.0864], ["O", 0.2172, 0.1548, 0.5926], ["Hf", 0.6711, 0.7173, 0.4937], ["O", 0.9541, 0.9902, 0.6602], ["O", 0.0662, 0.195, 0.774], ["O", 0.2315, 0.9779, 0.7622], ["O", 0.3578, 0.6707, 0.03], ["O", 0.0274, 0.5685, 0.4415], ["Hf", 0.8946, 0.1321, 0.7574], ["O", 0.0162, 0.7328, 0.6145], ["O", 0.5512, 0.694, 0.6217], ["Hf", 0.6071, 0.765, 0.7948], ["O", 0.2816, 0.2707, 0.277], ["O", 0.9318, 0.5108, 0.2226], ["Ga", 0.3867, 0.8469, 0.3757], ["O", 0.5105, 0.6067, 0.838], ["O", 0.6425, 0.3416, 0.5585], ["O", 0.2858, 0.4953, 0.4358], ["O", 0.8744, 0.7939, 0.1283], ["O", 0.1916, 0.7487, 0.8192], ["Ga", 0.1363, 0.4544, 0.4838], ["Hf", 0.1043, 0.7444, 0.4476], ["O", 0.5424, 0.5874, 0.4208], ["O", 0.4602, 0.1491, 0.6534], ["Ga", 0.3892, 0.1398, 0.3161], ["Ga", 0.46, 0.7768, 0.1064], ["O", 0.4319, 0.4235, 0.0007], ["Ga", 0.8961, 0.9471, 0.5063], ["Ga", 0.1955, 0.7889, 0.1367], ["Hf", 0.419, 0.2488, 0.9484], ["O", 0.7807, 0.6886, 0.7733], ["O", 0.5643, 0.1758, 0.0318], ["O", 0.0927, 0.6756, 0.0408], ["O", 0.7654, 0.8571, 0.531], ["Ga", 0.5755, 0.5589, 0.2669], ["O", 0.4315, 0.4874, 0.2276], ["O", 0.9703, 0.8323, 0.8554], ["Ga", 0.1836, 0.3181, 0.1579], ["Ga", 0.2811, 0.4431, 0.7298], ["O", 0.0363, 0.2736, 0.1965], ["O", 0.8041, 0.5861, 0.5446], ["O", 0.2899, 0.2824, 0.8019], ["Ga", 0.087, 0.2565, 0.6165], ["Ga", 0.2018, 0.0264, 0.0936], ["O", 0.3029, 0.7347, 0.4621], ["Ga", 0.9219, 0.4395, 0.8874], ["Ga", 0.7976, 0.4597, 0.1161], ["O", 0.8731, 0.5547, 0.9973], ["O", 0.9201, 0.0757, 0.2008], ["O", 0.1527, 0.8903, 0.5491], ["O", 0.694, 0.7822, 0.9514], ["O", 0.8581, 0.0908, 0.4358], ["O", 0.7459, 0.9226, 0.2702], ["Hf", 0.7616, 0.227, 0.525], ["O", 0.4285, 0.8088, 0.8303], ["Ga", 0.3673, 0.3924, 0.3444], ["Ga", 0.0658, 0.5824, 0.1744], ["O", 0.5492, 0.8429, 0.4055], ["O", 0.0964, 0.0792, 0.3795], ["O", 0.9743, 0.8575, 0.3873], ["O", 0.3859, 0.0862, 0.8809], ["O", 0.7608, 0.6736, 0.3405], ["Ga", 0.5047, 0.0475, 0.1162], ["O", 0.8363, 0.1235, 0.9283], ["Ga", 0.6377, 0.9828, 0.37], ["Ga", 0.3119, 0.1242, 0.7267], ["O", 0.1958, 0.4815, 0.1537], ["Ga", 0.2022, 0.0318, 0.4875], ["O", 0.2589, 0.2764, 0.0259], ["Ga", 0.8946, 0.64, 0.673], ["O", 0.59, 0.6952, 0.1713], ["O", 0.2508, 0.8946, 0.0134], ["O", 0.3079, 0.6089, 0.6834], ["O", 0.0998, 0.1133, 0.9999], ["Ga", 0.5526, 0.4731, 0.9046], ["O", 0.8217, 0.3312, 0.8225], ["O", 0.9887, 0.5604, 0.797], ["Ga", 0.491, 0.2947, 0.5756], ["O", 0.0836, 0.3059, 0.4503], ["O", 0.7291, 0.1436, 0.6938], ["O", 0.7089, 0.4702, 0.2515], ["O", 0.1425, 0.4131, 0.6429], ["Hf", 0.4085, 0.6019, 0.5451], ["O", 0.1273, 0.7019, 0.2698], ["O", 0.6107, 0.9225, 0.7293], ["Ga", 0.9458, 0.9151, 0.2303], ["O", 0.6767, 0.4343, 0.9977], ["O", 0.1059, 0.9223, 0.1786], ["Ga", 0.595, 0.0536, 0.6484], ["O", 0.2456, 0.5205, 0.879], ["O", 0.5388, 0.0752, 0.2716], ["O", 0.3413, 0.0056, 0.4069], ["Hf", 0.9462, 0.1791, 0.0645], ["O", 0.344, 0.0874, 0.1536], ["O", 0.8144, 0.2966, 0.0845], ["Hf", 0.8574, 0.7347, 0.9458], ["O", 0.4125, 0.4253, 0.6279]]}, "run_times": ["r²SCAN and HSE06 on the channel's crystal in our DFT code (4 atoms): 11 s on 16 vCPUs (Intel Xeon).", "melt, quench and vibrations of the glass with PET-MAD, 6 runs (114 atoms): 2,426 to 3,129 s each on 4 vCPUs (AMD EPYC).", "r²SCAN relaxation of the glass in our DFT code, 6 runs (114 atoms): 169 to 341 s each on 16 vCPUs (AMD EPYC, Intel Xeon).", "levels of the glass in our DFT code, once with HSE06 and twice with dielectric-dependent PBE0, 6 runs (114 atoms): 512 to 925 s each on 16 vCPUs (AMD EPYC, Intel Xeon).", "melt and quench of the insulator on the channel with PET-MAD, 10 runs (299 atoms): 1,456 to 3,195 s each on 16 vCPUs (AMD EPYC).", "r²SCAN relaxation of the stack in our DFT code, 10 runs (389 atoms): 411 to 1,164 s each on 16 vCPUs (AMD EPYC, Intel Xeon)."]}